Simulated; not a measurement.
{"formula": "Ti2V3Fe", "space_group": "R-3m", "property": "magnetic moments under pressure", "method": {"name": "r²SCAN, from cells of slightly less and more volume with the shape and atoms relaxed, at 0 K", "program": "dft", "known_error": "In our tests of r²SCAN on three strongly magnetic metals, the net moment's fall with pressure was within 12% of the measured one in two of them, but three times too small in YFe₂, and in 29 crystals whose d ln m/d ln V was 1 or more, another meta-GGA found no magnetic order in half, and typically differed by a factor of two in the rest."}, "notes": ["The remaining notes are on the crystal's structure and ground state.", "r²SCAN puts the magnetic metals Cr, Fe and Co too low in energy beside many of their compounds, so one that has been made can seem unstable, most of all where that element is among its competing phases."], "caution": "The crystal's structure or ground state is in some doubt; see the notes after the results.", "values": {"log_moment_slope_with_log_volume": 24.3, "hydrostatic_bulk_modulus_GPa": 169}, "structure": {"cell": {"a": 5.029, "c": 11.535}, "sites": [["Ti", "6c", 0, 0, 0.3749], ["V", "9d", 0.5, 0, 0.5], ["Fe", "3a", 0, 0, 0]], "relaxed_in": "r²SCAN", "starting_structure": "a guess, made by putting other elements into another crystal's structure, and relaxing or resizing it with learned potentials"}, "ground_state": {"method": "r²SCAN", "program": "dft", "energy_above_hull_meV_per_atom": 10, "magnetic_order": "antiferromagnetic", "kind_of_order_is_decided_in_this_method": false}, "notes_on_the_results": {"notes": ["With 2% less and more volume (steps of 0.02 in ln V), and the shape and atoms relaxed, in the same magnetic order, the pressure changes by +3.56 and −3.21 GPa, which is a bulk modulus of 169 GPa. Each 1% of volume changes a by 0.33% and c by 0.34%.", "The integral of the spin density's size, which is 0.17 μB per atom, changes by −54.14% when squeezed and by +43.19% when stretched, so d ln m/d ln V is 24.33.", "The remaining notes are on the crystal's structure and ground state.", "The magnetic order is undecided, since the lowest states are too close to rank with confidence. DFT often gives a metal weak moments that the real one lacks, so this one's may not be real."]}, "run_times": {"this_property": ["r²SCAN relaxation in a fixed cell, 9 runs (12 atoms, 500 k-points, spin-polarised): from 21 s (1 step) to 31 s (3 steps) on 16 vCPUs (AMD EPYC), summing to 4.0 min."]}}